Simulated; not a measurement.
{"formula": "ZrNbRh6", "space_group": "P6_3/mmc", "property": "plasma frequency and Fermi velocity", "method": {"name": "r²SCAN", "program": "The DFT code and BoltzTraP2 26.3.1", "known_error": "In our tests on 28 metals, its plasma frequencies missed the measured ones by 13% in the median and were mostly too high, most of all in the magnets Fe and FeSn, at 1.7 and 2.6 times the measured."}, "notes": ["BoltzTraP2 interpolated the bands from 95 irreducible k-points. The sums over the Fermi surface are at 300 K, without spin–orbit coupling. The plasma frequency is Drude's, unscreened. All electrons are taken to have one mean free path λ, which isn't calculated. Correlations that make electrons heavier are left out."], "values": {"plasma_frequency_eV": 4.75, "rms_fermi_velocity_1e5_m_per_s": 4.2, "resistivity_times_mean_free_path_1e-16_ohm_m2": 10.1, "lowest_plasma_frequency_eV": 4.65, "highest_plasma_frequency_eV": 4.8, "resistivity_times_mean_free_path_along_best_axis_1e-16_ohm_m2": 9.5, "resistivity_times_mean_free_path_along_worst_axis_1e-16_ohm_m2": 10.5}, "structure": {"cell": {"a": 5.526, "c": 8.951}, "sites": [["Zr", "2c", "1/3", "2/3", 0.25], ["Nb", "2a", 0, 0, 0], ["Rh", "6g", 0.5, 0, 0], ["Rh", "6h", 0.8304, 0.6608, 0.25]], "relaxed_in": "r²SCAN", "starting_structure": "a calculated one, made by putting other elements into a structure from the Materials Project or the Crystallography Open Database and relaxing it with the learned potential PET-OMat"}, "ground_state": {"method": "r²SCAN", "program": "dft", "energy_above_hull_meV_per_atom": 13, "magnetic_order": "none"}, "notes_on_the_results": {"notes": ["The plasma frequency is 4.80 eV in the ab plane and 4.65 along c, with a root mean square of 4.75. On their own k-mesh, these sums have 0.73 states per eV and atom at the Fermi level.", "The resistivity times λ is 10.5 × 10⁻¹⁶ Ω m² in the ab plane and 9.50 along c, with a harmonic mean of 10.1."]}, "run_times": {"this_property": ["r²SCAN single point with band energies, 3 runs (16 atoms, 245 k-points): from 10 s (bands at 48 k-points) to 27 s (bands at 320 k-points) on 16 vCPUs (AMD EPYC), summing to 50 s.", "BoltzTraP2, band interpolation and Boltzmann transport, 2 runs (16 atoms, 15 bands): 5 s (48 irreducible k-points) and 5 s (95 irreducible k-points) on 4 vCPUs (AMD EPYC).", "Together these used 14 vCPU-minutes."]}}